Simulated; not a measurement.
{"material": "amorphous In₇₉Sn₁₁Al₁₀ oxide", "family": "amorphous oxide semiconductors", "design": {"base": "In", "second": "Sn", "second_percent": 11, "third": "Al", "third_percent": 10, "fourth": null, "fourth_percent": 0}, "nominal_atomic_percent": {"Al": 3.91, "In": 30.92, "O": 60.86, "Sn": 4.31}, "method": "The learned potential PET-MAD-S 1.6 cooled 6 melts of about 98 atoms (starting temperature 3300 to 3800 K) at 73 to 220 K/ps, with its pressure corrected to DFT's, to 45% of their starting temperature, and then to 300 K in a few ps. r²SCAN+rVV10 then relaxed each glass's atoms and volume at 0 K. Springs kept the hot anions from pairing. So fast a quench leaves more disorder than a real glass has, and the composition may really crystallise or unmix. VASP then calculated the cells in r²SCAN+rVV10 at one k-point, without spin. A cell counts as relaxed if no force is over 0.15 eV/Å. A learned potential proposes how the ions follow a strain or a field, and directions in which it slides are pinned. That can leave one cell's modulus a fifth too high. The moduli are Voigt's averages, an upper bound. Neighbours are counted within 1.32 times the cation's usual distance to its three nearest anions, and their means are over the cations. The mean bond length averages each kind of bond's median. The formation energy is from the elements' crystals and molecules, whose runs had their own cutoff and k-meshes, with no correction. The electrons' responses are plain r²SCAN's. ε∞ is from our DFT code, by perturbation theory on a 3×3×3 mesh, with the cells as VASP had relaxed them. The ions' part of κ is VASP's, with Born charges from a finite field at one k-point. The spectrum is VASP's, of independent electrons on a 3×3×3 mesh, with the empty bands raised by HSE06's shift. Tauc's line is fitted where α is 30,000 to 200,000 per cm, and no gap is given where it ends well below the cells' lowest transitions. The index is at 633 nm, from our DFT code's ε∞, with that spectrum's dispersion.", "check_against_measurements": {"summary": "Against measurements on dense films and bulk glasses of oxides and oxynitrides, this method's mean error, and its root-mean-square error in a change, were: density 1% low and 5% (45 cases); Young's modulus 18% low and 21% (29 cases); index 1% high and 3% (34 cases); dielectric constant κ 3% low and 37% (76 cases); Tauc gap 13% low and 23% (31 cases, and 1 with no value). Over amorphous materials of all sorts, they were 1% high and 2% for 50 bond lengths, and 1% high and 13% for 53 coordination numbers. No formation energy or thermal conductivity was compared. Those cases had ε∞ from VASP's finite field at one k-point, so the index and κ with our DFT code's ε∞ haven't been compared with measurements.", "properties": {"density": {"bar": "met", "least_change_taken_as_resolved": "12%"}, "Young's modulus": {"bar": "missed, with an error in a change of 21% (23% among films), against a bar of 11% and 64% for predicting no change", "least_change_taken_as_resolved": "26%"}, "refractive index": {"bar": "missed, with an error in a change of 4.1% among films, against a bar of 3.5% and 19% for predicting no change", "least_change_taken_as_resolved": "7%"}, "dielectric constant κ": {"bar": "missed, with an error in a change of 37% (45% among films), against a bar of 15% and 90% for predicting no change", "least_change_taken_as_resolved": "57%"}, "mean bond length": {"bar": "missed, with an error in a change of 2.7% among films, against a bar of 2% and 22% for predicting no change", "least_change_taken_as_resolved": "4%"}, "mean coordination number": {"bar": "missed, with an error in a change of 13% (15% among films), against a bar of 10% and 69% for predicting no change", "least_change_taken_as_resolved": "17%"}}}, "density_g_per_cm3": {"mean": 6.516, "standard_error": 0.039, "cells": 6}, "youngs_modulus_gpa": {"mean": 110.356, "standard_error": 4.462, "cells": 5}, "refractive_index": {"mean": 2.147, "standard_error": 0.011, "cells": 4}, "static_dielectric_constant": {"mean": 15.422, "standard_error": 0.591, "cells": 4}, "mean_coordination": {"mean": 5.55, "standard_error": 0.038, "cells": 6}, "mean_bond_length_angstrom": {"mean": 2.116, "standard_error": 0.002, "cells": 6}, "formation_energy_ev_per_atom": {"mean": -1.912, "standard_error": 0.008, "cells": 6}, "reuss_lower_bound_on_youngs_modulus_gpa": 102.994, "neighbours": {"Al": {"O": {"number": 4.609, "median_distance_angstrom": 1.792}}, "In": {"O": {"number": 5.63, "median_distance_angstrom": 2.156}}, "O": {"Al": {"number": 0.298, "median_distance_angstrom": 1.792}, "In": {"number": 2.862, "median_distance_angstrom": 2.156}, "Sn": {"number": 0.41, "median_distance_angstrom": 2.069}}, "Sn": {"O": {"number": 5.84, "median_distance_angstrom": 2.069}}}, "notes_on_the_results": {"remarks": ["1 of the 6 melts showed Bragg peaks at first, and ended amorphous only when cooled again, faster.", "Cell 3 gave no elastic constants. They came out unstable, which this method's noise can cause.", "HSE06's highest filled and lowest empty levels at Γ, which may be a defect's, lie 2.37, 2.28, 2.10, 1.96 eV apart in the cells. It puts the six levels on each side of the gap 1.08 eV further apart, on average, than r²SCAN does.", "No Tauc gap is given, since the fitted line ends below the cells' lowest transitions.", "The cells' own indices are 2.137, 2.141, 2.129, 2.178, and those cells' mean density is 6.539 g/cm³."]}, "run_times": ["r²SCAN response to a field in our DFT code, 4 runs (97 to 100 atoms): 26 to 32 s each on one H100."]}